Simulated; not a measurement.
{"formula": "Sc4Fe2Ga5", "space_group": "P2/m", "property": "magnetic ground state among collinear orders", "method": {"name": "r²SCAN", "program": "dft", "known_error": "On metals of V to Ni other than oxides and halides in our tests, it told rightly whether a magnet has a net moment or is an antiferromagnet in 82 of 96, made strong magnets' net moments 14% too large on average, and gave moments to 13 of 22 that have no magnetic order. Its competing phases and elements may have used any of our builds. Put on one zero, their energies agreed within 0.13 meV per atom in nine of ten, but about one magnetic run in fifty ended in another state."}, "notes": ["The moments are spins alone, and a site's is that within a sphere whose radius is about 0.4 of its atom's shortest bond.", "A label such as Sc1 counts that element's sites, in the structure's order.", "r²SCAN puts the magnetic metals Cr, Fe and Co too low in energy beside many of their compounds, so one that has been made can seem unstable, most of all where that element is among its competing phases.", "Plain r²SCAN's moments in the antiferromagnetic metals that we tested were about right where the measured ones are large, but 1 to 2 μB too high where those are about 2 μB or less. Plain r²SCAN also gives moments, small or large, to many metals that have no magnetic order."], "caution": "Some of these results are doubtful; see the notes after them.", "values": {"magnetic_order": "antiferromagnetic", "kind_of_order_is_decided_in_this_method": true, "net_moment_μB_per_formula_unit": 0.0, "site_moments_μB": {"Sc1": [0.26, -0.26], "Sc2": [0.17, -0.17], "Fe": [2.24, -2.24]}, "list_of_orders": [{"order": "the ground state's order (spins opposed in none of the Fe–Fe pairs at 2.29 Å, none at 3.24 Å, all at 6.61 Å and none at 6.66 Å)", "energy_meV_per_magnetic_atom": -5.7}, {"order": "spins opposed in none of the Fe–Fe pairs at 2.29 Å, none at 3.24 Å, all at 6.61 Å and all at 6.66 Å", "energy_meV_per_magnetic_atom": -4.3}, {"order": "parallel spins", "energy_meV_per_magnetic_atom": 0}, {"order": "spins opposed in none of the Fe–Fe pairs at 2.29 Å, none at 3.24 Å, none at 6.61 Å and all at 6.66 Å", "energy_meV_per_magnetic_atom": 5.8}, {"order": "spins opposed in all of the Fe–Fe pairs at 2.29 Å, none at 3.24 Å, none at 6.61 Å and none at 6.66 Å", "energy_meV_per_magnetic_atom": 301}]}, "structure": {"cell": {"a": 6.831, "b": 3.232, "c": 8.787, "beta": 95.11}, "sites": [["Sc", "2m", 0.244, 0, 0.5558], ["Sc", "2m", 0.3381, 0, 0.1326], ["Fe", "2n", 0.4423, 0.5, 0.3738], ["Ga", "1b", 0, 0.5, 0], ["Ga", "2n", 0.0663, 0.5, 0.3009], ["Ga", "2n", 0.3099, 0.5, 0.8379]], "relaxed_in": "r²SCAN", "starting_structure": "a guess, made by putting other elements into a structure that a learned potential had relaxed, and scaling its cell"}, "ground_state": {"method": "r²SCAN", "program": "dft", "energy_above_hull_meV_per_atom": 162}, "notes_on_the_results": {"notes": ["By their coarse meshes of k-points, the list's energies can be several meV off.", "Spins are parallel out to 6.46 Å, and opposed in all of the Fe–Fe pairs at 6.62 Å and in none at 6.69 Å. The spins form alternating (120) layers, 1.6 Å apart.", "This is the lowest state found from 24 collinear starts. The list's distances and energies, per Fe, are from rougher runs with fewer k-points, on the structure relaxed from parallel spins. With the two compared states relaxed and with the full k-points, this state lies 4.9 meV per Fe below parallel spins. The list leaves out further states, from +54 up."]}}